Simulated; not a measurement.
{"formula": "K3Au5In", "space_group": "Imma", "property": "Mössbauer parameters", "of": {"nucleus": "197Au"}, "method": {"name": "r²SCAN", "program": "dft", "known_error": "Those of linear gold(I) were 11 to 38% too small, and those of square-planar gold(III) up to 1.9 mm/s off, most of all where the measured one is near zero."}, "notes": ["Spin–orbit coupling is left out, which can move the gradients at and beside Au and In. In our tests it moved some heavy elements' by next to nothing, and Bi's in Bi₂Se₃ by over half.", "The line was fitted to shifts from −1.47 to +2.45 mm/s, so one outside that range may be further off."], "values": {"sites": {"Au1": {"isomer_shift_mm_per_s": null, "quadrupole_splitting_mm_per_s": -3.03, "Vzz_1e21_V_per_m2": -28.4, "asymmetry": 0.2, "Vzz_axis": "at 31° to its shortest bond (to Au)"}, "Au2": {"isomer_shift_mm_per_s": null, "quadrupole_splitting_mm_per_s": -2.9, "Vzz_1e21_V_per_m2": -27.3, "asymmetry": 0.04, "Vzz_axis": "at 31° to its shortest bond (to Au)"}, "Au3": {"isomer_shift_mm_per_s": null, "quadrupole_splitting_mm_per_s": -3.43, "Vzz_1e21_V_per_m2": -32.3, "asymmetry": 0.03, "Vzz_axis": "towards a neighbouring In"}}}, "structure": {"cell": {"a": 5.58, "b": 19.774, "c": 8.469}, "sites": [["K", "4e", 0, 0.25, 0.379], ["K", "8h", 0, 0.0869, 0.6222], ["Au", "4a", 0, 0, 0], ["Au", "8g", 0.25, 0.0631, 0.25], ["Au", "8h", 0, 0.145, 0.037], ["In", "4e", 0, 0.25, 0.8365]], "relaxed_in": "r²SCAN", "starting_structure": "a measured one from the Crystallography Open Database"}, "ground_state": {"method": "r²SCAN", "program": "dft", "energy_above_hull_meV_per_atom": 0, "magnetic_order": "none"}, "notes_on_the_results": {"notes": ["The parameters are for atoms at rest. Velocities are for the γ ray of 77.3 keV. The splitting has the sign of eQVzz, for the ground level's tabulated quadrupole moment Q of +547 mb (Stone, IAEA, INDC(NDS)-0833, 2021). A site's number counts its element's sites in the structure's order.", "At Au1 the isomer shift comes out as +3.21 mm/s.", "At Au2 the isomer shift comes out as +2.76 mm/s.", "At Au3 the isomer shift comes out as +4.87 mm/s.", "By Löwdin's projections in the DFT code, Au1's d orbitals hold 9.82 electrons, and dxy + dx²−y² − (dxz + dyz)/2 − dz² is +0.07, with z along the axis of Vzz; Au2's d orbitals hold 9.79 electrons, and dxy + dx²−y² − (dxz + dyz)/2 − dz² is +0.07, with z along the axis of Vzz; Au3's d orbitals hold 9.81 electrons, and dxy + dx²−y² − (dxz + dyz)/2 − dz² is +0.09, with z along the axis of Vzz. These counts move charge from anions to cations, so they compare only between sites with like neighbours, and to about 0.03 electron. A positive imbalance makes Vzz more positive, but uneven p orbitals, which aren't counted, often outweigh it.", "The isomer shift is against a source in Pt, from the density at the nucleus by a straight line that is fitted to the measured shifts of 12 sites. It misses those by nearly a fifth of their range, so the shift isn't given as a value."]}, "run_times": {"this_property": ["r²SCAN single point with electric field gradients (18 atoms, 480 k-points): 51 s on 16 vCPUs (Intel Xeon).", "r²SCAN single point with electric field gradients on a coarser k-mesh as a check (18 atoms, 200 k-points): 1.9 min on 4 vCPUs (Intel Xeon).", "r²SCAN single point (18 atoms, 200 k-points): 25 s on 16 vCPUs (AMD EPYC).", "Together these used 28 vCPU-minutes."]}}